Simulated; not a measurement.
{"formula": "Sr2Pd4ZnGe3", "space_group": "P-4m2", "property": "optical response and colour of a metal", "method": {"name": "r²SCAN", "program": "dft", "known_error": "In our tests on 21 metals, its reflectance near 633 nm missed the measured one by 4 percentage points in the median, but by 19 to 28 in copper, TiN and AuAl₂, and in an earlier test by 38 in VN."}, "notes": ["The spectrum is that of independent particles, without local fields or spin–orbit coupling. The free electrons' damping isn't calculated, but taken as 0.1 eV. The transitions between bands are smeared by 0.1 eV, and their lifetimes, which would smooth peaks and dips, are left out.", "A reflectance is a flat surface's at normal incidence, and the colour is that of its mirror reflection in daylight. They and ε are means over polarisations. The film is free-standing and has that mean ε, and the sunlight is AM1.5G. The sphere is far smaller than the wavelength, and a value for a range is a mean over photon energy.", "The lowest plasmon is taken as the first energy at which ε₁ rises through zero with an ε₂ under 2, or under 5 if that zero is sharp. The strongest peak of energy loss can lie far higher. Over 8 eV ε₁ often grazes zero, so the plasmon can be many eV wide, and another zero could have counted. Its energy hasn't been tested against measurement."], "values": {"unscreened_plasma_energy_of_free_electrons_eV": 4.7, "least_unscreened_plasma_energy_over_polarisations_eV": 3.82, "polarisation_of_plasmon_and_onset": "across c", "lowest_plasmon_eV": 12.72, "interband_onset_eV": null, "reflectance_percent": {"450 nm": 47, "550 nm": 64, "633 nm": 64, "650 nm": 65}, "permittivity_at_633_nm": {"ε1": -8.6, "ε2": 11}, "interband_ε2": {"0.5 eV": 74, "0.75 eV": 47, "1 eV": 32, "1.25 eV": 21, "1.5 eV": 17, "2 eV": 11, "3 eV": 5.6, "5 eV": 5.3}, "plasmonic_quality_−ε1/ε2_at_633_nm": 0.76, "colour_CIELAB": {"L*": 83, "a*": -5, "b*": 12, "C*": 14}, "sunlight_absorbed_by_an_opaque_piece_percent": 34, "daylight_through_a_10_nm_film_percent": 39, "width_of_hyperbolic_range_eV": 0.0, "absorption_of_a_small_sphere_in_water_um2_per_um3": {"400 to 700 nm": 34, "700 to 1350 nm": 5.3}, "mean_interband_ε2_from_800_to_2500_nm": 36}, "structure": {"cell": {"a": 4.418, "c": 10.091}, "sites": [["Sr", "2g", 0, 0.5, 0.251], ["Pd", "1a", 0, 0, 0], ["Pd", "1b", 0.5, 0.5, 0], ["Pd", "2g", 0, 0.5, 0.6267], ["Zn", "1c", 0.5, 0.5, 0.5], ["Ge", "1d", 0, 0, 0.5], ["Ge", "2g", 0, 0.5, 0.8767]], "relaxed_in": "r²SCAN", "starting_structure": "a calculated one from the Alexandria database"}, "ground_state": {"method": "r²SCAN", "program": "dft", "energy_above_hull_meV_per_atom": 20, "magnetic_order": "none"}, "notes_on_the_results": {"notes": ["The free electrons' plasma energy is 4.70 eV (5.1 across c and 3.8 along c). The plasmon is given for light polarised across c, where the crystal conducts best. That polarisation's ε₁ first rises through zero at 4.15 eV, but with an ε₂ of 5.0 that is too damped to count as a plasmon. With such a loss a zero counts only if its width is under a fifth of its energy, and this one's width is more than that energy. The lowest zero that is sharp, or has little loss, is the plasmon at 12.72 eV.", "For light polarised across c, the ε₂ of the transitions between bands is already over 1 at 0.3 eV, the lowest energy that is looked at, so no onset is given. A clear window, in which it stays under 1 just above the plasmon, is looked for only where the plasmon lies under 5 eV.", "At 633 nm, by axis, ε is −6.3 + 12i across c and −13 + 10i along c. Depending on the polarisation, it reflects 59% across c and 74% along c, a contrast of 16 points by the unrounded values.", "Between 0.5 and 5 eV, a small sphere of it in water absorbs with its most prominent peak at 2.73 eV, where its cross-section for each volume is 61 μm² per μm³ and ε is −3.7 + 3.4i for the polarisation that absorbs most. The sphere's plasmon needs ε₁ near −3.5 and a small ε₂.", "From 5.69 eV to 6.66 eV, ε₁ is negative for one polarisation and positive for another, and that is the widest of several such stretches. But to count as hyperbolic it has to be larger in size than ε₂ in both, and no such range is 0.05 eV wide. Within that stretch it comes nearest at 5.90 eV, where ε is 0.38 + 4.9i across c and −0.42 + 5.2i along c."]}, "run_times": {"this_property": ["r²SCAN single point with independent-particle optics (10 atoms, 294 k-points, 147-point k-mesh for the optics, 164 bands, k·p interpolation between the k-points): 2.0 min on 4 vCPUs (AMD EPYC)."]}}